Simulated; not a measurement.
{"formula": "PbSO4", "space_group": "Pnma", "property": "lattice thermal conductivity", "of": {"temperature_K": 300}, "method": {"name": "harmonic phonons by finite displacements in r²SCAN+rVV10", "program": "Our DFT code for the forces and phonopy 4.13 for the interpolation, with our own scripts for the force constants and sums", "known_error": "In our tests of r²SCAN, 11 of 136 crystals with a measured structure had an imaginary mode, and in 7 crystals whose lowest mode was at 20i to 73i cm⁻¹, VASP's lay within 9 cm⁻¹ of it."}, "notes": ["Wavevectors q are in the reciprocal axes of the conventional cell.", "The vibrations are calculated without spin–orbit coupling, which can shift them with such heavy atoms.", "The remaining notes are on the crystal's structure and ground state.", "The gap in r²SCAN+rVV10 is typically 20 to 30% too narrow, by our tests.", "With spin–orbit coupling a gap in r²SCAN+rVV10 is usually too narrow, so it needn't be nearer the real one than the gap without."], "caution": "Some of these results are doubtful; see the notes after them.", "structure": {"cell": {"a": 14.079, "b": 5.208, "c": 4.669}, "sites": [["Pb", "4c", 0.1, 0.25, 0.2062], ["S", "4c", 0.3654, 0.25, 0.1608], ["O", "4c", 0.2705, 0.25, 0.2882], ["O", "4c", 0.3629, 0.25, 0.8446], ["O", "8d", 0.0803, 0.5175, 0.7549]], "relaxed_in": "r²SCAN+rVV10", "starting_structure": "a calculated one from the Materials Project"}, "values": {"conductivity_W_per_m_K": null}, "ground_state": {"method": "r²SCAN+rVV10", "program": "our DFT code", "energy_above_hull_meV_per_atom": 45, "magnetic_order": "none"}, "notes_on_the_results": {"notes": ["No conductivity was calculated, since the Boltzmann equation needs every phonon to be real.", "There are imaginary modes at 3 of the 9 wavevectors that were calculated. The lowest calculated mode is 23i cm⁻¹ at q = (0, 0, 1/5). It has 91% of its kinetic energy on O. O moves furthest. So the crystal would probably distort at 0 K, unless zero-point motion prevents it. Heat can make such a structure stable, which harmonic phonons can't show.", "The remaining notes are on the crystal's structure and ground state.", "The crystal's relaxation moved far from the starting structure.", "The crystal lies 45 meV per atom above another structure of this formula, a measured one (COD 9015524) in space group Pnma too but with its atoms arranged differently."]}, "run_times": {"this_property": ["Our DFT code, r²SCAN+rVV10 single point, 2 runs (24 atoms): 20 s (40 k-points) and 24 s (64 k-points) on 4 vCPUs (AMD EPYC).", "Our DFT code, r²SCAN+rVV10 single point, 103 runs: from 8 s (24 atoms, 64 k-points) to 81 s (48 atoms, 32 k-points) on 16 vCPUs, summing to 40 min.", "Our DFT code, r²SCAN DFPT permittivity and Born charges with their ground state (24 atoms, 32 k-points, further k-points of its own for the field's response): 18 s on 16 vCPUs (AMD EPYC).", "phonopy, phonon spectrum and thermal properties from given force constants (24 atoms): 5 s on 4 vCPUs (AMD EPYC).", "phonopy, phonon density of states from given force constants (24 atoms): 3 s on 4 vCPUs (AMD EPYC).", "Together these used 11 vCPU-hours."]}}